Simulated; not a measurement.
{"formula": "BaSrNiZn", "space_group": "R3m", "property": "Bader charges", "method": {"name": "r²SCAN+rVV10, with Bader's analysis of the density", "program": "our DFT code", "known_error": "In our tests on over 100 crystals, our DFT code's and VASP's mean charges of an element differed by 0.01 e in the median, and by about 0.3 e at most, in perchlorates, where our DFT code's match a calculation with all the electrons."}, "notes": ["A Bader charge is not an oxidation state: in a salt it's usually smaller, and in an alloy it also counts how the atoms share the space.", "Our own script averages the atoms' charges, and gives any maximum of the density on a bond between two like atoms of a non-metal or metalloid to those atoms.", "Electrons between the atoms, as in an electride, count as an atom's unless the density has a maximum there."], "values": {"mean_charges_e": {"Ba": 0.83, "Sr": 0.84, "Ni": -1.06, "Zn": -0.61}, "mean_basin_volumes_Å3": {"Ba": 40.8, "Sr": 38.1, "Ni": 27.2, "Zn": 24.7}}, "structure": {"cell": {"a": 4.295, "c": 24.539}, "sites": [["Ba", "3a", 0, 0, 0], ["Sr", "3a", 0, 0, 0.17], ["Ni", "3a", 0, 0, 0.4205], ["Zn", "3a", 0, 0, 0.7554]], "relaxed_in": "r²SCAN+rVV10", "starting_structure": "a calculated one from the Alexandria database"}, "ground_state": {"method": "r²SCAN+rVV10", "program": "our DFT code", "energy_above_hull_meV_per_atom": 35, "magnetic_order": "none"}, "run_times": {"this_property": ["Our DFT code, r²SCAN+rVV10 single point with Bader charges (4 atoms, 2,048 k-points): 44 s on 4 vCPUs (AMD EPYC)."]}}